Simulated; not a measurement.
{"formula": "Cu2MgTiS4", "space_group": "I-42m", "property": "large polarons", "method": {"name": "r²SCAN, by Fröhlich's model and Feynman's solution of it, from the band masses, the Born charges and the vibrations at Γ", "program": "dft", "known_error": "In our tests on six simple semiconductors and halides, the electrons' coupling lay within 20% of the value that follows from measurements in five (listed by Devreese, arXiv:cond-mat/0004497) and was half of it in CuCl (whose measured phonon we took from memory), and holes, edges of d or f bands and compounds of Pb, Bi or Po weren't tested."}, "notes": ["Masses are in electron masses, at the polar phonons' energy from each band edge, and α is the Fröhlich coupling. The model leaves out short-range forces, which can trap a carrier whatever its α.", "Here k is in the reciprocal vectors of the cell that is given.", "The remaining notes are on the crystal's structure and ground state.", "r²SCAN puts Cu's and Ag's filled d levels too high, so such a compound's gap is typically 0.6 to 1.1 eV too narrow, and can close."], "caution": "Some of these results are doubtful; see the notes after them.", "values": {"electron_frohlich_coupling": 0.478, "electron_polaron_binding_meV": 22, "electron_polaron_mass_m_e": 0.93, "hole_frohlich_coupling": 0.599, "hole_polaron_binding_meV": 27, "hole_polaron_mass_m_e": 1.9, "mean_longitudinal_polar_phonon_meV": 46}, "structure": {"cell": {"a": 5.466, "c": 10.481}, "sites": [["Cu", "4d", 0, 0.5, 0.25], ["Mg", "2a", 0, 0, 0], ["Ti", "2b", 0, 0, 0.5], ["S", "8i", 0.2373, 0.2373, 0.3694]], "relaxed_in": "r²SCAN", "starting_structure": "a calculated one from the Alexandria database"}, "ground_state": {"method": "r²SCAN", "program": "dft", "energy_above_hull_meV_per_atom": 45, "magnetic_order": "none"}, "notes_on_the_results": {"notes": ["ε∞ is 8.83 and ε₀ is 11.6, and 1/ε∞ − 1/ε₀, as a mean over directions, is 0.0277. The longitudinal polar modes that screen most lie between 32 and 56 meV.", "Electrons, at the zone-boundary point k = (0, 0, 1): the conductivity mass is 0.86, and α uses ⟨√m⟩² = 0.92. Summed over the polar modes, α is 0.48, and with a mean phonon of 45 meV the length √(ħ/2mω) is 9.5 Å. The polaron is bound by 21.9 meV, and its mass is 0.93. Another valley at Γ, 0.09 eV further from the gap, is left out.", "Holes, at the zone-boundary point k = (0, 0, 1): the conductivity mass is 1.7, and α uses ⟨√m⟩² = 1.5, over 2 bands. Summed over the polar modes, α is 0.60, and with a mean phonon of 46 meV the length √(ħ/2mω) is 7.5 Å. The polaron is bound by 27.5 meV, and its mass is 1.9. By direction and band, the masses run from about 0.65 to 3.7 or more, so one mass stands for them only roughly. Another valley at a point near k = (0.46, 0.46, 0), 0.08 eV further from the gap, is left out.", "With so narrow a calculated gap, ε∞ and a light band's mass can be far off, and the polarons' values with them."]}, "run_times": {"this_property": ["r²SCAN DFPT Γ-point phonons, permittivity and Born charges with their ground state (8 atoms, 147 k-points, further k-points of its own for the field's response): 55 s on 16 vCPUs (Intel Xeon).", "r²SCAN single point with band energies, 7 runs (8 atoms, 75 k-points): from 5 s (bands at 3 k-points) to 12 s (bands at 49 k-points) on 4 vCPUs (Intel Xeon), summing to 50 s.", "Together these used 18 vCPU-minutes."]}}